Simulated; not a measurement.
{"formula": "Li8GeO6", "space_group": "P6_3cm", "property": "electric field gradients and quadrupole couplings", "method": {"name": "r²SCAN", "program": "dft", "known_error": "In our tests on 74 crystals, 83 quadrupole couplings of various elements lay typically 10% from the measured ones, and within 25% four times in five, though small ones can be far off."}, "notes": ["The gradients are for atoms at rest. Vzz is the tensor's principal value of largest size. A coupling is the size of eQVzz/h, for the isotope's tabulated quadrupole moment Q (Stone, IAEA, INDC(NDS)-0833, 2021). A site's number counts its element's sites in the structure's order.", "The remaining notes are on the crystal's structure and ground state.", "The gap in r²SCAN is typically 20 to 30% too narrow, by our tests."], "caution": "The crystal's structure or ground state is in some doubt; see the notes after the results.", "values": {"sites": {"Li1": {"Vzz_1e21_V_per_m2": -0.009, "asymmetry": 0.0, "Vzz_axis": "along c (towards a neighbouring O)", "isotope": "7Li", "quadrupole_coupling_size_MHz": 0.0087, "highest_NQR_line_MHz": 0.0044}, "Li2": {"Vzz_1e21_V_per_m2": -0.13, "asymmetry": 0.34, "Vzz_axis": "at right angles to c", "isotope": "7Li", "quadrupole_coupling_size_MHz": 0.125, "highest_NQR_line_MHz": 0.064}, "Li3": {"Vzz_1e21_V_per_m2": 0.34, "asymmetry": 0.57, "Vzz_axis": "at 81° to its shortest bond (to O)", "isotope": "7Li", "quadrupole_coupling_size_MHz": 0.33, "highest_NQR_line_MHz": 0.174}, "Ge": {"Vzz_1e21_V_per_m2": 4.17, "asymmetry": 0.0, "isotope": "73Ge", "quadrupole_coupling_size_MHz": 19.8, "highest_NQR_line_MHz": 3.29}, "O1": {"Vzz_1e21_V_per_m2": 8.12, "asymmetry": 0.0, "isotope": "17O", "quadrupole_coupling_size_MHz": 5.02, "highest_NQR_line_MHz": 1.51}, "O2": {"Vzz_1e21_V_per_m2": 0.64, "asymmetry": 0.0, "isotope": "17O", "quadrupole_coupling_size_MHz": 0.397, "highest_NQR_line_MHz": 0.119}, "O3": {"Vzz_1e21_V_per_m2": 8.65, "asymmetry": 0.14, "isotope": "17O", "quadrupole_coupling_size_MHz": 5.36, "highest_NQR_line_MHz": 1.6}}}, "structure": {"cell": {"a": 5.473, "c": 10.673}, "sites": [["Li", "4b", "1/3", "2/3", 0], ["Li", "6c", 0.3125, 0, 0.1399], ["Li", "6c", 0.3969, 0, 0.7793], ["Ge", "2a", 0, 0, 0.4108], ["O", "2a", 0, 0, 0.2427], ["O", "4b", "1/3", "2/3", 0.1911], ["O", "6c", 0.3065, 0, 0.9578]], "relaxed_in": "r²SCAN", "starting_structure": "a measured one from the Crystallography Open Database"}, "ground_state": {"method": "r²SCAN", "program": "dft", "energy_above_hull_meV_per_atom": 4, "magnetic_order": "none"}, "notes_on_the_results": {"notes": ["The remaining notes are on the crystal's structure and ground state.", "Learned potentials relaxed some other structures of this formula and put them higher, and DFT didn't calculate them, so one may still be lower."]}, "run_times": {"this_property": ["r²SCAN single point with electric field gradients (30 atoms, 196 k-points): 19 s on 4 vCPUs (AMD EPYC)."]}}